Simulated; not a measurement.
{"material": "LuNi2Ge2", "space_group": "I4/mmm (139)", "method": "Plane-wave PAW DFT in our DFT code, on a perfect, fully ordered crystal, which may really be disordered, or stable only at another pressure or temperature. The main method, r²SCAN, relaxed it at 0 K within its space group, and searched its primitive cell for a lower electronic or magnetic state. Its Fermi surface is in r²SCAN, PBEsol, LAK (the meta-GGA of Lebeda, Aschebrock and Kümmel), HSE06 and r²SCAN with spin–orbit coupling, all from that structure and any moments, with no further search. Spin–orbit coupling is left out unless it's named. The interpolated bands were cut into sheets at a row of energies, for a thermal mean at 295 K, and Chambers's formula was summed over the electrons' semiclassical orbits on them, without magnetic breakdown. Except in any section on phonons, the scattering isn't calculated. Every state is assumed to have either the same mean free path λ or the same relaxation time, whose size then cancels from the weak-field Hall coefficient. In r²SCAN with spin–orbit coupling the sheets are the program's coarser ones, since the run with the usual ones failed. The Hall tensors for assumed scattering in r²SCAN with spin–orbit coupling, at 295 K, and any bands' parts of them, come instead from further runs, in which our own code summed the weak-field limit of Chambers's formula over the sheets' triangles, with no orbits. Those sheets were cut at the usual accuracy.", "definitions": "The Hall tensor R is that of E = (R B) × J, and is negative for electrons. Its mean is a third of its trace. The Hall density is 1/|eR|, from that mean, and counts the carriers only for a single round pocket. ρλ is the resistivity times an equal path, and its mean is that of the mean conductivity. The Hall mobility is the size of the mean R over the mean resistivity, so in an anisotropic metal it mixes directions. It's left out where the anisotropy is extreme, or puts it above the mobility for every choice of axes. The ballistic conductance is per area of the named plane. x lies along a, y in the plane of a and b, and z at right angles to both.", "tests": "Our tests, as shares of a Hall tensor's largest component (or of 0.5e-10 m³/C, if that is more), for assumed scattering: in the main method, finer meshes and sheets moved about 4,000 metals' tensors at 0 K by a median 0.3%, about one in 100 by over 10%, and the worst by 56%. Our own sum over the triangles stands in for the orbits where the usual sheets failed, where ρλ differs over tenfold between directions, or where the tensors at 0 and 295 K lie very far apart. In PBEsol, VASP with BoltzTraP2 repeated 131 cells of up to 8 atoms within a median 2.5% for equal paths and 5% for equal times, though a tenth were over about 20% off, and the worst 73%. The finer settings moved the mean transverse magnetoresistance at 100 T nm by a median 0.3% of itself and up to 20%, where it's over 0.001%. HSE06's k-mesh is twice as coarse as the others', and neither it nor the phonons' meshes were tested.", "lab_check": "Our Hall coefficients missed their lab check, which was fixed beforehand for equal paths. In 15 nonmagnetic compounds at room temperature, two of them silicides and none an aluminide, the main method's differed from the measured ones by a median 59%, with one sign wrong, and 5 of 14 elements' signs were wrong too. For equal times the compounds' differed by 57%, with no sign wrong. With the phonons' own scattering they differed by 39%, with no sign wrong, in the 14 that gave a value. Most of the measurements are of films or were read off figures, and three doubtful ones were left out. Other studies of three of our worst misses, which we looked for only afterwards, differ from those used by up to tenfold and lie nearer to ours, so these figures may overstate our errors up to twofold.", "series": ["Crystals in I4/mmm with 2 Ge, 2 Ni and 1 X in the primitive cell: Hall coefficients"], "doubts": ["Some of these results are doubtful; see the notes after them."], "with_the_phonons'_scattering": "Its phonons weren't calculated, so its stability is unchecked too.", "Hall_coefficient_at_295_K_for_assumed_scattering_1e-10_m3_C": {"r²SCAN": {"equal_mean_free_paths": {"field along a": 0.501, "field along c": -1.02, "mean": -0.008}, "equal_relaxation_times": {"field along a": 1.7, "field along c": -1.18, "mean": 0.736}}, "PBEsol": {"equal_mean_free_paths": {"field along a": 0.559, "field along c": -0.943, "mean": 0.058}, "equal_relaxation_times": {"field along a": 1.67, "field along c": -1.12, "mean": 0.74}}, "LAK": {"equal_mean_free_paths": {"field along a": 0.518, "field along c": -0.875, "mean": 0.054}, "equal_relaxation_times": {"field along a": 1.73, "field along c": -1.08, "mean": 0.793}}, "HSE06": {"equal_mean_free_paths": {"field along a": 0.452, "field along c": -0.78, "mean": 0.042}, "equal_relaxation_times": {"field along a": 1.58, "field along c": -0.905, "mean": 0.754}}, "r²SCAN with spin–orbit coupling": {"equal_mean_free_paths": {"field along a": 0.528, "field along c": -1.01, "mean": 0.016}, "equal_relaxation_times": {"field along a": 1.83, "field along c": -1.08, "mean": 0.862}}}, "its_mean_for_equal_paths": {"sign": "It's within 0.05e-10 m³/C of zero in at least one method, so its sign is unsure.", "range_across_methods_1e-10_m3_C": 0.066}, "by_band_in_r²SCAN_for_equal_paths": {"about": "The bands near the Fermi level, upwards in energy, but for those with next to no part. Two that a screw axis sticks together on a face of the zone count as one.", "bands": [{"percent_of_the_conductivity": 22.8, "part_of_the_mean_Hall_coefficient_1e-10_m3_C": 1.15}, {"percent_of_the_conductivity": 53.1, "part_of_the_mean_Hall_coefficient_1e-10_m3_C": -0.441}, {"percent_of_the_conductivity": 24.0, "part_of_the_mean_Hall_coefficient_1e-10_m3_C": -0.722}]}, "magnetoresistance": {"about": "The rise of the resistivity in a field, in % and to no finer than 0.001, for equal paths. It depends only on the field times the path. A mean is over fields and currents along x, y and z. These values have no lab check.", "transverse_mean": {"r²SCAN": {"100 T nm": 0.96, "1000 T nm": 22.0}, "PBEsol": {"100 T nm": 0.96, "1000 T nm": 22.0}, "LAK": {"100 T nm": 1.0, "1000 T nm": 22.0}, "HSE06": {"100 T nm": 0.99, "1000 T nm": 22.0}, "r²SCAN with spin–orbit coupling": {"100 T nm": 0.84, "1000 T nm": 21.0}}, "longitudinal_mean": {"r²SCAN": {"100 T nm": 0.48, "1000 T nm": 11.0}, "PBEsol": {"100 T nm": 0.49, "1000 T nm": 11.0}, "LAK": {"100 T nm": 0.5, "1000 T nm": 11.0}, "HSE06": {"100 T nm": 0.5, "1000 T nm": 11.0}, "r²SCAN with spin–orbit coupling": {"100 T nm": 0.39, "1000 T nm": 10.0}}, "in_r²SCAN_at_100_T_nm": {"field along x": {"current along x": 0.45, "current along y": 0.75, "current along z": 1.5}, "field along y": {"current along x": 0.75, "current along y": 0.45, "current along z": 1.5}, "field along z": {"current along x": 0.66, "current along y": 0.66, "current along z": 0.54}}}, "Fermi_surface": {"r²SCAN": {"rho_lambda_1e-16_ohm_m2": {"along a": 12.2, "along c": 8.55, "mean": 10.7}, "mean_speed_1e5_m_s": 5.52, "ballistic_conductance_1e15_S_m2": {"(001)": 0.774, "(100)": 0.643, "(110)": 0.622, "(101)": 0.685, "(111)": 0.646}}, "PBEsol": {"rho_lambda_1e-16_ohm_m2": {"along a": 12.2, "along c": 8.39, "mean": 10.6}, "mean_speed_1e5_m_s": 5.28, "ballistic_conductance_1e15_S_m2": {"(001)": 0.786, "(100)": 0.643, "(110)": 0.623, "(101)": 0.689, "(111)": 0.651}}, "LAK": {"rho_lambda_1e-16_ohm_m2": {"along a": 12.2, "along c": 8.59, "mean": 10.7}, "mean_speed_1e5_m_s": 5.49, "ballistic_conductance_1e15_S_m2": {"(001)": 0.772, "(100)": 0.645, "(110)": 0.622, "(101)": 0.687, "(111)": 0.646}}, "HSE06": {"rho_lambda_1e-16_ohm_m2": {"along a": 12.4, "along c": 8.0, "mean": 10.5}, "mean_speed_1e5_m_s": 7.4, "ballistic_conductance_1e15_S_m2": {"(001)": 0.819, "(100)": 0.647, "(110)": 0.624, "(101)": 0.691, "(111)": 0.647}}, "r²SCAN with spin–orbit coupling": {"rho_lambda_1e-16_ohm_m2": {"along a": 12.3, "along c": 8.68, "mean": 10.8}, "mean_speed_1e5_m_s": 5.46, "ballistic_conductance_1e15_S_m2": {"(001)": 0.764, "(100)": 0.639, "(110)": 0.62, "(101)": 0.681, "(111)": 0.643}}}, "at_0_K": {"Hall_coefficient_1e-10_m3_C": {"r²SCAN": {"equal_mean_free_paths": {"field along a": 0.057, "field along c": -1.74, "mean": -0.542}, "equal_relaxation_times": {"field along a": 1.61, "field along c": -1.35, "mean": 0.623}}}, "largest_change_of_a_component_with_finer_meshes_and_sheets_in_r²SCAN": {"equal_mean_free_paths": {"1e-10_m3_C": 0.003, "percent_of_the_largest_component": 0.2}, "equal_relaxation_times": {"1e-10_m3_C": 0.001, "percent_of_the_largest_component": 0.0}}}, "copper_calculated_likewise": {"Hall_coefficient_at_295_K_1e-10_m3_C": {"with_the_phonons'_scattering": {"r²SCAN": -0.399, "PBEsol": -0.389, "RPBE": -0.477}, "equal_mean_free_paths": {"r²SCAN": -0.357, "PBEsol": -0.358, "LAK": -0.35, "HSE06": -0.375}, "equal_relaxation_times": {"r²SCAN": -0.452, "PBEsol": -0.453, "LAK": -0.444, "HSE06": -0.472}}, "transverse_magnetoresistance_at_100_T_nm_percent": {"r²SCAN": 0.027, "PBEsol": 0.027, "LAK": 0.027, "HSE06": 0.028}}, "structure_in_r²SCAN": {"conventional_cell": {"lengths_A": [3.9826, 3.9826, 9.7161], "angles_deg": [90.0, 90.0, 90.0]}, "primitive_vectors_A": [[-1.9913, 1.9913, 4.858], [1.9913, -1.9913, 4.858], [1.9913, 1.9913, -4.858]], "fractional_sites": [["Lu", 0.0, 0.0, 0.0], ["Ni", 0.75, 0.25, 0.5], ["Ni", 0.25, 0.75, 0.5], ["Ge", 0.3731, 0.3731, 0.0], ["Ge", 0.6269, 0.6269, 0.0]]}, "notes_on_the_results": {"doubts": ["The mean Hall coefficient's sign depends on the scattering: r²SCAN's for equal paths is the opposite of that for equal times, and so may be wrong.", "In r²SCAN its bands' parts of the mean Hall coefficient for equal paths nearly cancel, so unequal scattering could change even its sign."]}, "run_times": ["r²SCAN relaxation of the crystal, with a search for lower electronic states, in our DFT code (5 atoms): 210 s on 32 vCPUs (AMD EPYC).", "r²SCAN Fermi sheets at 295 K, with their orbits in a magnetic field, in our DFT code (5 atoms): 373 s on 16 vCPUs (AMD EPYC).", "r²SCAN Fermi sheets at 0 K, with their orbits in a magnetic field, in our DFT code, 2 runs (5 atoms): 50 to 62 s each on 16 vCPUs (AMD EPYC, Intel Xeon).", "PBEsol Fermi sheets at 295 K, with their orbits in a magnetic field, in our DFT code (5 atoms): 189 s on 16 vCPUs (AMD EPYC).", "LAK Fermi sheets at 295 K, with their orbits in a magnetic field, in our DFT code (5 atoms): 178 s on 16 vCPUs (Intel Xeon).", "HSE06 Fermi sheets at 295 K, with their orbits in a magnetic field, in our DFT code (5 atoms): 201 s on 16 vCPUs (AMD EPYC).", "r²SCAN with spin–orbit coupling Fermi sheets at 295 K, with their orbits in a magnetic field, in our DFT code, in which at least one calculation stopped for want of memory: 149 s on 16 vCPUs (Intel Xeon).", "r²SCAN with spin–orbit coupling Fermi sheets at 295 K, with their orbits in a magnetic field, in our DFT code (5 atoms): 52 s on 16 vCPUs (AMD EPYC).", "r²SCAN with spin–orbit coupling Fermi sheets at 295 K, for the sum over their triangles, in our DFT code (5 atoms): 351 s on 16 vCPUs (AMD EPYC)."]}